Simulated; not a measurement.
{"formula": "Cs2HfBr4Cl2", "space_group": "C2/m", "property": "orbital make-up of the electronic states", "method": {"name": "r²SCAN+rVV10, with Löwdin's projections of the states", "program": "our DFT code", "known_error": "In our tests on 61 crystals, our DFT code and VASP agreed within 0.05 eV on a centre and 1 point on a share nine times in ten, but another choice of orbitals often changes a share by 10 to 60% of itself, and typically moves a centre by 0.1 eV, or by 0.3 for an early metal's d and 0.7 for a metal's p."}, "notes": ["Our DFT code projects the states on free atoms' orbitals, made orthogonal by Löwdin's method, and our own script averages over energy, so counts and shares are approximate.", "A shell's centre is the mean energy of the middle 80% of its filled states, over all its element's atoms, and its marks are the means around their 10% and 90% points. Its count includes its share of the bonds, so a formally empty shell has one too.", "Energies are from the valence-band top, and states are counted down to −17 eV. A shell may have gaps between its marks, so its centre is a mean and needn't be a level. Weight in a distant band can pull a mark far out, and the centre too.", "The shares of the highest filled and the lowest empty state are means over any states that are degenerate with them. Those within 0.3 eV can differ, since a flatter band nearby can outweigh that state.", "The rest of the states lies in shells that aren't named, such as most elements' outer s, or in no orbital, as between the atoms. Most metals' empty p shells aren't projected on, so their neighbours' counts and shares take in part of that weight.", "The empty d shell of Cs isn't projected on, so the other atoms' shares take in part of that weight.", "These states are calculated without spin–orbit coupling, which would split Br 4p, Cs 5p and Hf 5d.", "The remaining notes are on the crystal's structure and ground state.", "The gap of a halide in r²SCAN+rVV10 is typically 25 to 35% too narrow, by our tests."], "structure": {"cell": {"a": 12.824, "b": 7.514, "c": 6.15, "beta": 88.76}, "sites": [["Cs", "4i", 0.3317, 0, 0.2614], ["Hf", "2a", 0, 0, 0], ["Br", "8j", 0.0846, 0.2478, 0.2371], ["Cl", "4i", 0.1566, 0, 0.7663]], "relaxed_in": "r²SCAN+rVV10", "starting_structure": "a calculated one from the Alexandria database"}, "values": {"filled_shells": {"Cs 5p": {"electrons_per_atom": 6.0, "centre_eV": -6.45, "lower_mark_eV": -6.5, "upper_mark_eV": -6.2}, "Hf 5d": {"electrons_per_atom": 2.5, "centre_eV": null, "lower_mark_eV": null, "upper_mark_eV": -1.7}, "Br 4p": {"electrons_per_atom": 5.5, "centre_eV": -1.26, "lower_mark_eV": -2.7, "upper_mark_eV": -0.3}, "Cl 3p": {"electrons_per_atom": 5.5, "centre_eV": -1.85, "lower_mark_eV": -3.1, "upper_mark_eV": -0.5}}, "shares_within_0.3_eV_of_the_valence_band_top_percent": {"Br 4p": 85, "Cl 3p": 14, "the rest": 1}, "shares_within_0.3_eV_of_the_conduction_band_bottom_percent": {"Hf 5d": 75, "Br 4p": 12, "Cl 3p": 5, "the rest": 8}, "shares_of_the_highest_filled_state_percent": {"Br 4p": 95, "Cl 3p": 4, "the rest": 1}, "shares_of_the_lowest_empty_state_percent": {"Hf 5d": 77, "Br 4p": 11, "the rest": 11}}, "ground_state": {"method": "r²SCAN+rVV10", "program": "our DFT code", "energy_above_hull_meV_per_atom": 18, "magnetic_order": "none"}, "notes_on_the_results": {"notes": ["Part of Hf 5d lies far down, among the s bands, which pull its lower mark down to −12.7 eV, and can pull its centre too, which comes out at −3.30 eV, so neither is given as a value.", "The highest energy at which Cs 5p holds most of the states is −6.32 eV, and the next band begins 2.50 eV above that."]}, "run_times": {"this_property": ["Our DFT code, r²SCAN+rVV10 single point with density of states (9 atoms, 4×4×4 k-mesh, 9×9×9 k-mesh for the density of states): 40 s on 16 vCPUs (Intel Xeon)."]}}